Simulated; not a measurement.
{"formula": "CuTi2(PO4)3", "space_group": "R-3c", "property": "dielectric response", "method": {"name": "r²SCAN perturbation theory, at 0 K", "program": "dft"}, "notes": ["In our tests on crystals that have gaps under 1.5 eV and no Pb or Bi, the electronic permittivity was up to 40% off.", "Our six compounds of Cu had electronic permittivities 15 to 38% too high.", "The indices and the reflectance, at normal incidence, hold well below the gap and above the vibrations, and the polarisability is by Clausius and Mossotti's relation. A single permittivity is a mean over directions, and the single index and the reflectance follow from the mean electronic permittivity. The principal indices are listed lowest first, and the birefringence is their spread.", "Tensors have x along a and y in the plane of a and b, and a Born tensor is that of the atom at its site's listed position, with a row for each direction of the field. An element's sites are numbered in the structure's order.", "The listed frequencies are harmonic, at Γ and transverse, with each degenerate set given once, and a negative one is imaginary. Stability away from Γ wasn't calculated.", "The remaining notes are on the crystal's structure and ground state.", "r²SCAN binds monovalent Cu in oxides too weakly against divalent Cu and the metal, by about 0.1 eV for each Cu atom in our test against measurement. So it makes Cu₂O unstable against CuO and Cu, though the real one is stable.", "r²SCAN puts Cu's and Ag's filled d levels too high, so such a compound's gap is typically 0.8 to 1.5 eV too narrow, and can close."], "caution": "Some of these results are doubtful; see the notes after them.", "values": {"static_permittivity": null, "electronic_permittivity": 4.7, "ionic_permittivity": null, "refractive_index": 2.17, "principal_refractive_indices": [2.031, 2.031, 2.42], "birefringence": 0.388, "reflectance_below_the_gap": 0.136, "electronic_polarisability_Å3_per_formula_unit": 29.2, "static_permittivity_tensor": null, "electronic_permittivity_tensor": [[4.13, 0, 0], [0, 4.13, 0], [0, 0, 5.86]], "born_charges_e": [{"site": "Cu", "mean": 1.13, "tensor": [[1.45, 0.06, 0], [-0.06, 1.45, 0], [0, 0, 0.5]]}, {"site": "Ti", "mean": 6.34, "tensor": [[5.93, 0.1, 0], [-0.1, 5.93, 0], [0, 0, 7.15]]}, {"site": "P", "mean": 5.01, "tensor": [[5.44, 0, 0], [0, 4.7, 0.03], [0, -0.65, 4.9]]}, {"site": "O1", "mean": -2.45, "tensor": [[-1.68, 0.85, 0.83], [0.92, -2.59, -1.45], [1.05, -1.84, -3.09]]}, {"site": "O2", "mean": -2.35, "tensor": [[-1.57, 0.94, 0.27], [1.04, -3.66, -0.68], [0.34, -0.71, -1.83]]}], "infrared_active_frequencies_cm-1": [-67, -62, 101, 115, 145, 181, 185, 216, 276, 281, 287, 307, 324, 334, 367, 420, 532, 551, 568, 625, 659, 968, 979, 994, 1008, 1053, 1163], "permittivity_that_each_adds": null, "other_optical_frequencies_cm-1": [88, 88, 104, 129, 163, 173, 176, 182, 193, 219, 234, 236, 263, 271, 287, 305, 341, 353, 354, 374, 423, 433, 434, 439, 442, 471, 536, 547, 564, 580, 594, 637, 679, 966, 982, 1005, 1010, 1023, 1053, 1059, 1078, 1169, 1192], "highest_polar_longitudinal_frequency_cm-1": 1234}, "structure": {"cell": {"a": 8.572, "c": 20.879}, "sites": [["Cu", "6b", 0, 0, 0], ["Ti", "12c", 0, 0, 0.1407], ["P", "18e", 0.2891, 0, 0.25], ["O", "36f", 0.0026, 0.1885, 0.19], ["O", "36f", 0.024, 0.1892, 0.9194]], "relaxed_in": "r²SCAN", "starting_structure": "a calculated one from the Materials Project"}, "ground_state": {"method": "r²SCAN", "program": "dft", "energy_above_hull_meV_per_atom": 13, "magnetic_order": "none"}, "notes_on_the_results": {"notes": ["The least direct gap is only 0.67 eV in r²SCAN, whose gaps are usually too narrow, so the electronic permittivity and the figures that grow with it may be too large. In our tests r²SCAN's ε∞ was 7% above measurement in GaAs, but 29% in Cu₂O, whose band edge has d states.", "The static permittivity is too unsure to count as a result. A vibration at Γ is imaginary, at 67i cm⁻¹, so in r²SCAN the crystal would distort, unless zero-point motion or heat holds it. The ions' response holds only at a minimum. Moving the atoms along the vibration at 67i cm⁻¹ would lower the space group to Cc or C2, or further, depending on how its components are combined. From the electrons and the real vibrations alone, the static permittivity would be 13.5 in the plane of a and b and 18.0 along c, with a mean of 15.0. That leaves out a polar vibration that came out imaginary or at zero, so a real crystal's value may be far higher for a field along that vibration's dipole.", "The lowest optical vibration's kinetic energy is 90% Cu, and the highest one's 67% O and 33% P.", "The structure's symmetry forbids piezoelectricity."], "on_the_method": {"known_error": "In our tests against measurements, in r²SCAN, electronic permittivities under 5, in transition metals' compounds, were typically 10% off (4 crystals)."}}, "run_times": {"this_property": ["r²SCAN DFPT Γ-point phonons, permittivity and Born charges with their ground state (36 atoms, 108 k-points, further k-points of its own for the field's response): 5.8 min on 16 vCPUs (Intel Xeon)."]}}